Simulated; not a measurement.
{"formula": "Sc5MgZr2", "space_group": "P-1", "property": "relaxed structure and formation energy", "method": {"name": "r²SCAN", "program": "dft", "known_error": "On alloys and other crystals with few anions or none in our tests, it missed measured formation enthalpies by 0.05 eV per atom and volumes by 1.5% on average. Its competing phases and elements may have used any of our builds. Put on one zero, their energies agreed within 0.13 meV per atom in nine of ten, but about one magnetic run in fifty ended in another state."}, "notes": ["A learned potential took the relaxation's first steps, and DFT finished it. No distortion of lower symmetry was looked for, except any that an order of spins or orbitals brings, so the crystal may be unstable against one.", "The hull is built from a list of measured and predicted phases of these elements, in the same method. Most of those were relaxed by a learned potential and then loosely by DFT, which in a few left the potential's cell as it was.", "In our tests the cohesive energies of 22 transition metals missed by 0.4 eV per atom on average, and a compound carries its elements' errors in proportion.", "The states at the Fermi level are averaged over about 0.1 eV.", "A label such as Sc1 counts that element's sites, in the structure's order.", "The formation energy is relative to hcp Sc (ferromagnetic in r²SCAN, unlike the real metal; the moments lower that metal by about 40 meV per Sc atom), hcp Mg and ω-Zr (lower in r²SCAN than its usual form).", "Our list of phases has no other structure of this formula, so none was compared."], "caution": "Some of these results are doubtful; see the notes after them.", "structure": {"cell": {"a": 3.198, "b": 10.063, "c": 12.036, "alpha": 88.01, "beta": 87.7, "gamma": 84.91}, "sites": [["Sc", "2i", -0.0037, 0.0191, 0.3738], ["Sc", "2i", 0.2072, 0.7369, 0.2418], ["Sc", "2i", 0.2172, 0.5174, 0.6124], ["Sc", "2i", 0.2606, 0.5146, 0.8857], ["Sc", "2i", 0.2619, 0.9938, 0.8843], ["Mg", "2i", 0.3482, 0.2589, 0.2537], ["Zr", "2i", 0.2516, 0.2486, 0.9969], ["Zr", "2i", 0.394, 0.2299, 0.5211]], "relaxed_in": "r²SCAN", "before_relaxation": {"source": "a calculated one from the Alexandria database", "space_group": "P-1", "cell": {"a": 3.2, "b": 10.032, "c": 11.934, "alpha": 87.88, "beta": 87.68, "gamma": 84.84}, "sites": [["Sc", "2i", 0.0016, 0.0192, 0.3734], ["Sc", "2i", 0.2065, 0.7356, 0.2401], ["Sc", "2i", 0.2162, 0.5182, 0.6121], ["Sc", "2i", 0.2604, 0.5173, 0.8867], ["Sc", "2i", 0.2637, 0.9933, 0.8841], ["Mg", "2i", 0.3516, 0.259, 0.2534], ["Zr", "2i", 0.2538, 0.2488, 0.9962], ["Zr", "2i", 0.3938, 0.2295, 0.5208]]}}, "values": {"formation_energy_eV_per_atom": 0.074, "energy_above_hull_meV_per_atom": 93, "cohesive_energy_eV_per_atom": 4.08, "band_gap_eV": 0.0, "states_at_fermi_level_per_eV_per_atom": 1.17, "unenhanced_sommerfeld_coefficient_mJ_per_K2_per_mol_of_atoms": 2.75, "density_g_per_cm3": 3.72, "volume_Å3_per_atom": 24.08, "magnetic_order": "antiferromagnetic", "kind_of_order_is_decided_in_this_method": true, "net_moment_μB_per_formula_unit": 0.0, "dimensions_of_bonding": 3, "is_polar": false, "nearest_neighbours_Å": {"Sc–Zr": 2.94, "Sc–Mg": 3.05, "Sc–Sc": 3.05}, "neighbours": {"Sc1": "2 Mg at 3.05 and 3.36 Å, 5 Sc at 3.05 to 3.31 Å and 4 Zr at 3.11 to 3.29 Å", "Sc2": "9 Sc at 3.20 to 3.59 Å and 4 Zr at 3.21 to 3.39 Å", "Sc3": "3 Zr (1 at 3.13, 1 at 3.27 and 1 at 3.46 Å), 7 Sc at 3.13 to 3.48 Å and 2 Mg at 3.20 and 3.25 Å [anticuboctahedron]", "Sc4": "3 Zr (1 at 2.95, 1 at 3.12 and 1 at 3.34 Å), 2 Mg at 3.11 and 3.32 Å and 7 Sc at 3.18 to 3.48 Å [anticuboctahedron]", "Sc5": "3 Zr (1 at 2.94, 1 at 3.11 and 1 at 3.31 Å), 7 Sc at 3.19 to 3.59 Å and 1 Mg at 3.22 Å", "Mg": "7 Sc at 3.05 to 3.36 Å, 2 Zr at 3.12 and 3.23 Å and 2 Mg at 3.20 Å", "Zr1": "8 Sc at 2.94 to 3.34 Å, 1 Mg at 3.12 Å and 2 Zr at 3.20 Å", "Zr2": "9 Sc at 3.11 to 3.46 Å, 2 Zr at 3.20 Å and 1 Mg at 3.23 Å [anticuboctahedron]"}, "lowest_mixture_of_other_formulas": [{"formula": "Sc2MgZr", "space_group": "P4/mmm", "share_of_atoms": 0.5, "formation_energy_eV_per_atom": -0.032, "structure_is_from": "OQMD"}, {"formula": "Sc", "share_of_atoms": 0.359}, {"formula": "ScZr8", "space_group": "P6/mmm", "share_of_atoms": 0.141, "formation_energy_eV_per_atom": -0.02, "structure_is_by_analogy": true}], "energy_above_that_mixture_meV_per_atom": 93}, "notes_on_the_results": {"notes": ["DFT often gives a metal weak moments that the real one lacks, so this one's may not be real."]}, "run_times": {"relaxation_and_ground_state": ["The learned potential PET-MAD, first guess at the structure, which DFT may not use (16 atoms): 10 s on 4 vCPUs (Intel Xeon).", "r²SCAN single point, 25 runs: from 8 s (16 atoms, 96 k-points, light settings) to 5.8 min (64 atoms, 24 k-points, spin-polarised, light settings) on 16 vCPUs, summing to 53 min.", "r²SCAN relaxation, 4 runs (spin-polarised): from 2.2 min to 2.5 min (both of those: 16 atoms, 108 k-points, 8 steps) on 16 vCPUs, summing to 9.7 min.", "r²SCAN single point with band energies (16 atoms, 240 k-points, bands at 312 k-points, spin-polarised): 8.0 min on 16 vCPUs (Intel Xeon).", "Together these used 19 vCPU-hours."]}}